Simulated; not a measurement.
{"material": "β-Ga₂O₃/β-Al₀.₇₅In₀.₂₅GaO₃ on β-Al₁.₂₅In₀.₅Ga₀.₂₅O₃(−201)", "family": "junctions of β-Ga₂O₃'s alloys", "design": {"substrate": "beta-Al1.25In0.5Ga0.25O3", "face": "-201", "first": "beta-Ga2O3", "second": "beta-Al0.75In0.25GaO3"}, "junction": "β-Ga₂O₃/β-Al₀.₇₅In₀.₂₅GaO₃ on β-Al₁.₂₅In₀.₅Ga₀.₂₅O₃(−201)", "structure": "β-gallia", "substrate": "β-Al₁.₂₅In₀.₅Ga₀.₂₅O₃", "face": "(−201)", "method": {"program": "dft", "version": "0.2.0 for most permittivities and relaxations of superlattices", "settings": "PAW at 520 eV. Each layer is relaxed in r²SCAN as a strained bulk crystal. Its band edges are those of a dielectric-dependent hybrid, which is PBE0 with its share of exact exchange set once to the inverse of the layer's electronic permittivity in r²SCAN. r²SCAN adds the shifts from a finer k-mesh and from spin–orbit coupling. The potentials at the atoms of an r²SCAN superlattice line up the two layers, whose middles are held while the interfaces relax, and the barriers are the mean of its two interfaces'."}, "check_against_measurements": {"summary": "The barrier for electrons was compared with 10 measured junctions of β-(Al,Ga)₂O₃ on β-Ga₂O₃ (Bhuiyan et al., 2020, 2021 and 2023; Wakabayashi et al., 2018), each a valence offset from photoemission plus measured gaps, with up to 52% Al, which was rounded to eighths. Its mean error was 0.07 eV in a value and 0.12 eV in a change between two junctions, but nine of the ten come from one laboratory and are uncertain by 0.15 to 0.2 eV, and four are on (100), which isn't offered here since its calculated value depends by up to 0.2 eV on where the alloy's cell is cut. The barrier for holes, on which the type of alignment rests, failed its check, and the face's effect, alloys with In or more Al, other substrates and the gaps are unchecked.", "properties": {"barrier for electrons": {"bar": "met", "least_change_taken_as_resolved": "0.2 eV"}}, "failed": {"barrier for holes": "an error in a change of 0.133 eV, against a bar of 0.06 and 0.125 for predicting no change"}}, "warnings": "An alloy is one small ordered cell, the interfaces are undoped, and the atoms don't vibrate. Whether a layer could be grown, or would relax its strain, separate or take another structure, is untested.", "definitions": "The barrier for electrons is the second layer's conduction edge less the first's, and that for holes is the first's valence edge less the second's. Of the four methods, the last is the result, and the only one that the check against measurements speaks of. The substrate only sets the lattice in the plane. Strain is positive under tension, against a lattice that in an alloy is interpolated linearly between calculated ones.", "barriers_from_the_first_layer_into_the_second_eV": {"r²SCAN": {"electrons": 0.536, "holes": -0.235}, "HSE06": {"electrons": 0.482, "holes": -0.224}, "dielectric-dependent hybrid": {"electrons": 0.561, "holes": -0.082}, "that hybrid with spin–orbit coupling": {"electrons": 0.561, "holes": -0.082}}, "calculated_alignment": "between straddling and staggered, as one barrier is under 0.1 eV", "layers": [{"material": "β-Ga₂O₃", "is_an_ordered_model_of_an_alloy": false, "strains_along_the_cell_vectors_in_the_plane_percent": [1.18, 0.43], "principal_strains_in_the_plane_percent": [0.43, 1.18], "strain_along_the_growth_percent": -0.67, "mean_bonds_A": {"Ga–O": 2.005, "Ga–O in tetrahedra": 1.848}, "electronic_permittivity_r2scan": 3.79, "share_of_exact_exchange": 0.264, "orbitals_of_the_edges_r2scan": {"valence": {"O 2p": 0.985, "Ga 3d": 0.011}, "conduction": {"O 2s": 0.316, "O 2p": 0.009, "Ga 4s": 0.664, "Ga 4p": 0.01}}, "gap_eV": {"r²SCAN": 2.945, "HSE06": 4.092, "dielectric-dependent hybrid": 4.956, "that hybrid with spin–orbit coupling": 4.957}, "structure_before_relaxing_A": {"symbols": ["O", "O", "O", "O", "O", "O", "O", "O", "O", "O", "O", "O", "Ga", "Ga", "Ga", "Ga", "Ga", "Ga", "Ga", "Ga"], "cell": [[14.910985, 0.0, 0.0], [0.0, 3.052, 0.0], [3.410191, 0.0, 4.668214]], "positions": [[3.319612, 0.0, 1.013003], [10.775104, 1.526, 1.013003], [13.200914, 0.0, 1.027007], [5.745422, 1.526, 1.027007], [8.299549, 0.0, 1.237077], [15.755041, 1.526, 1.237077], [10.021626, 0.0, 3.431138], [2.566134, 1.526, 3.431138], [5.120261, 0.0, 3.641207], [12.575754, 1.526, 3.641207], [15.001564, 0.0, 3.655212], [7.546071, 1.526, 3.655212], [5.090196, 0.0, 0.028009], [12.545688, 1.526, 0.028009], [13.230979, 0.0, 4.640205], [5.775487, 1.526, 4.640205], [14.88192, 0.0, 1.797263], [7.426427, 1.526, 1.797263], [3.439256, 0.0, 2.870952], [10.894748, 1.526, 2.870952]]}, "structure_after_relaxing_A": {"symbols": ["O", "O", "O", "O", "O", "O", "O", "O", "O", "O", "O", "O", "Ga", "Ga", "Ga", "Ga", "Ga", "Ga", "Ga", "Ga"], "cell": [[14.910985, 0.0, 0.0], [0.0, 3.052, 0.0], [3.447884, 0.0, 4.659259]], "positions": [[3.339613, -0.0, 1.01321], [10.795105, 1.526, 1.01321], [13.228532, -0.0, 1.014491], [5.77304, 1.526, 1.014491], [8.312776, -0.0, 1.223932], [15.768269, 1.526, 1.223932], [10.046093, -0.0, 3.435327], [2.590601, 1.526, 3.435327], [5.130337, -0.0, 3.644768], [12.585829, 1.526, 3.644768], [15.019256, -0.0, 3.646049], [7.563764, 1.526, 3.646049], [5.093203, -0.0, 0.014722], [12.548696, 1.526, 0.014722], [13.265666, -0.0, 4.644537], [5.810174, 1.526, 4.644537], [14.899636, -0.0, 1.779972], [7.444143, 1.526, 1.779972], [3.459234, 0.0, 2.879288], [10.914726, 1.526, 2.879288]]}}, {"material": "β-Al₀.₇₅In₀.₂₅GaO₃", "is_an_ordered_model_of_an_alloy": true, "strains_along_the_cell_vectors_in_the_plane_percent": [0.83, 0.49], "principal_strains_in_the_plane_percent": [0.49, 0.83], "strain_along_the_growth_percent": -0.62, "mean_bonds_A": {"In–O": 2.139, "Al–O": 1.957, "Ga–O in tetrahedra": 1.85}, "electronic_permittivity_r2scan": 3.5, "share_of_exact_exchange": 0.285, "orbitals_of_the_edges_r2scan": {"valence": {"O 2p": 0.982, "Ga 3d": 0.009}, "conduction": {"O 2s": 0.292, "O 2p": 0.071, "In 5s": 0.155, "Al 3s": 0.126, "Ga 4s": 0.343, "Ga 4p": 0.008}}, "gap_eV": {"r²SCAN": 3.246, "HSE06": 4.349, "dielectric-dependent hybrid": 5.435, "that hybrid with spin–orbit coupling": 5.436}, "structure_before_relaxing_A": {"symbols": ["O", "O", "O", "O", "O", "O", "O", "O", "O", "O", "O", "O", "In", "Al", "Al", "Al", "Ga", "Ga", "Ga", "Ga"], "cell": [[14.910985, 0.0, 0.0], [0.0, 3.052, 0.0], [3.406175, 0.0, 4.653787]], "positions": [[3.31874, 0.0, 1.009872], [10.774233, 1.526, 1.009872], [13.200031, 0.0, 1.023833], [5.744539, 1.526, 1.023833], [8.298485, 0.0, 1.233254], [15.753977, 1.526, 1.233254], [10.018675, 0.0, 3.420533], [2.563183, 1.526, 3.420533], [5.117129, 0.0, 3.629954], [12.572622, 1.526, 3.629954], [14.99842, 0.0, 3.643915], [7.542927, 1.526, 3.643915], [5.090172, 0.0, 0.027923], [12.545664, 1.526, 0.027923], [13.226988, 0.0, 4.625864], [5.771496, 1.526, 4.625864], [14.880374, 0.0, 1.791708], [7.424881, 1.526, 1.791708], [3.436787, 0.0, 2.862079], [10.892279, 1.526, 2.862079]]}, "structure_after_relaxing_A": {"symbols": ["O", "O", "O", "O", "O", "O", "O", "O", "O", "O", "O", "O", "In", "Al", "Al", "Al", "Ga", "Ga", "Ga", "Ga"], "cell": [[14.910985, 0.0, 0.0], [0.0, 3.052, 0.0], [3.490073, 0.0, 4.643447]], "positions": [[3.141416, 0.0, 1.027781], [10.877873, 1.526, 0.95312], [13.177026, -0.0, 0.975045], [5.865763, 1.526, 1.146402], [8.483815, -0.0, 1.213585], [15.710955, 1.526, 1.207617], [10.285552, -0.0, 3.356211], [2.517048, 1.526, 3.46214], [5.031947, 0.0, 3.71553], [12.757384, 1.526, 3.694622], [15.060473, 0.0, 3.649758], [7.41662, 1.526, 3.591819], [5.077822, -0.0, -0.016584], [12.525563, 1.526, -0.007035], [13.415824, 0.0, 4.634779], [5.707065, 1.526, 4.629793], [14.849366, -0.0, 1.77465], [7.574978, 1.526, 1.731837], [3.380674, 0.0, 2.889581], [11.153417, 1.526, 2.803818]]}}], "superlattice": {"thicknesses_A": {"β-Al₀.₇₅In₀.₂₅GaO₃": 13.9, "β-Ga₂O₃": 14.0}, "atoms_held": [1, 4, 7, 10, 13, 16, 19, 22, 25, 28, 31, 34, 37, 40, 43, 46, 49, 52, 55, 58, 61, 64, 67, 70, 73, 76, 79, 82, 85, 88, 91, 94, 97, 100, 103, 106, 109, 112, 115, 118], "structure_before_relaxing_A": {"symbols": ["O", "O", "O", "O", "O", "O", "O", "O", "O", "O", "O", "O", "O", "O", "O", "O", "O", "O", "O", "O", "O", "O", "O", "O", "O", "O", "O", "O", "O", "O", "O", "O", "O", "O", "O", "O", "In", "In", "In", "Al", "Al", "Al", "Al", "Al", "Al", "Al", "Al", "Al", "Ga", "Ga", "Ga", "Ga", "Ga", "Ga", "Ga", "Ga", "Ga", "Ga", "Ga", "Ga", "O", "O", "O", "O", "O", "O", "O", "O", "O", "O", "O", "O", "O", "O", "O", "O", "O", "O", "O", "O", "O", "O", "O", "O", "O", "O", "O", "O", "O", "O", "O", "O", "O", "O", "O", "O", "Ga", "Ga", "Ga", "Ga", "Ga", "Ga", "Ga", "Ga", "Ga", "Ga", "Ga", "Ga", "Ga", "Ga", "Ga", "Ga", "Ga", "Ga", "Ga", "Ga", "Ga", "Ga", "Ga", "Ga"], "cell": [[14.910985, 0.0, 0.0], [0.0, 3.052, 0.0], [5.902886, 0.0, 27.908118]], "positions": [[3.141416, 0.0, 1.027781], [6.631489, 0.0, 5.671228], [10.121562, 0.0, 10.314675], [10.877873, 1.526, 0.95312], [14.367946, 1.526, 5.596567], [2.947034, 1.526, 10.240014], [13.177026, 0.0, 0.975045], [1.756114, 0.0, 5.618492], [5.246187, 0.0, 10.261939], [5.865763, 1.526, 1.146402], [9.355836, 1.526, 5.789849], [12.845909, 1.526, 10.433296], [8.483815, 0.0, 1.213585], [11.973888, 0.0, 5.857032], [15.463961, 0.0, 10.500479], [0.79997, 1.526, 1.207617], [4.290043, 1.526, 5.851064], [7.780116, 1.526, 10.494511], [10.285552, 0.0, 3.356211], [13.775625, 0.0, 7.999658], [17.265698, 0.0, 12.643105], [2.517048, 1.526, 3.46214], [6.007121, 1.526, 8.105587], [9.497194, 1.526, 12.749034], [5.031947, 0.0, 3.71553], [8.52202, 0.0, 8.358977], [12.012093, 0.0, 13.002424], [12.757384, 1.526, 3.694622], [16.247457, 1.526, 8.338069], [4.826545, 1.526, 12.981516], [15.060473, 0.0, 3.649758], [3.639561, 0.0, 8.293205], [7.129634, 0.0, 12.936652], [7.41662, 1.526, 3.591819], [10.906693, 1.526, 8.235266], [14.396766, 1.526, 12.878713], [10.980708, 0.0, 27.891534], [8.567895, 0.0, 4.626863], [12.057968, 0.0, 9.27031], [18.428449, 1.526, 27.901083], [1.104651, 1.526, 4.636412], [4.594724, 1.526, 9.279859], [13.415824, 0.0, 4.634779], [1.994912, 0.0, 9.278226], [5.484985, 0.0, 13.921673], [5.707065, 1.526, 4.629793], [9.197138, 1.526, 9.27324], [12.687211, 1.526, 13.916687], [14.849366, 0.0, 1.77465], [3.428454, 0.0, 6.418097], [6.918527, 0.0, 11.061544], [7.574978, 1.526, 1.731837], [11.065051, 1.526, 6.375284], [14.555124, 1.526, 11.018731], [3.380674, 0.0, 2.889581], [6.870747, 0.0, 7.533028], [10.36082, 0.0, 12.176475], [11.153417, 1.526, 2.803818], [14.64349, 1.526, 7.447265], [3.222578, 1.526, 12.090712], [13.809832, 0.0, 14.943551], [17.257716, 0.0, 19.60281], [5.794615, 0.0, 24.262069], [6.354339, 1.526, 14.943551], [9.802223, 1.526, 19.60281], [13.250107, 1.526, 24.262069], [8.787766, 0.0, 14.944832], [12.23565, 0.0, 19.604091], [15.683534, 0.0, 24.26335], [16.243259, 1.526, 14.944832], [4.780158, 1.526, 19.604091], [8.228042, 1.526, 24.26335], [3.87201, 0.0, 15.154273], [7.319894, 0.0, 19.813532], [10.767778, 0.0, 24.472791], [11.327503, 1.526, 15.154273], [14.775387, 1.526, 19.813532], [18.223271, 1.526, 24.472791], [5.605327, 0.0, 17.365668], [9.053211, 0.0, 22.024927], [12.501095, 0.0, 26.684186], [13.06082, 1.526, 17.365668], [16.508704, 1.526, 22.024927], [19.956588, 1.526, 26.684186], [15.600556, 0.0, 17.575109], [19.04844, 0.0, 22.234368], [7.585339, 0.0, 26.893627], [8.145063, 1.526, 17.575109], [11.592947, 1.526, 22.234368], [15.040831, 1.526, 26.893627], [10.57849, 0.0, 17.57639], [14.026374, 0.0, 22.235649], [17.474258, 0.0, 26.894908], [18.033983, 1.526, 17.57639], [6.570882, 1.526, 22.235649], [10.018766, 1.526, 26.894908], [15.563422, 0.0, 13.945063], [4.100321, 0.0, 18.604322], [7.548205, 0.0, 23.263581], [8.10793, 1.526, 13.945063], [11.555814, 1.526, 18.604322], [15.003698, 1.526, 23.263581], [8.8249, 0.0, 18.574878], [12.272784, 0.0, 23.234137], [15.720668, 0.0, 27.893396], [16.280393, 1.526, 18.574878], [19.728277, 1.526, 23.234137], [8.265176, 1.526, 27.893396], [10.45887, 0.0, 15.710313], [13.906754, 0.0, 20.369572], [17.354638, 0.0, 25.028831], [17.914362, 1.526, 15.710313], [6.451261, 1.526, 20.369572], [9.899145, 1.526, 25.028831], [13.929453, 0.0, 16.809629], [17.377337, 0.0, 21.468888], [5.914236, 0.0, 26.128147], [6.47396, 1.526, 16.809629], [9.921844, 1.526, 21.468888], [13.369728, 1.526, 26.128147]]}, "structure_after_relaxing_A": {"symbols": ["O", "O", "O", "O", "O", "O", "O", "O", "O", "O", "O", "O", "O", "O", "O", "O", "O", "O", "O", "O", "O", "O", "O", "O", "O", "O", "O", "O", "O", "O", "O", "O", "O", "O", "O", "O", "In", "In", "In", "Al", "Al", "Al", "Al", "Al", "Al", "Al", "Al", "Al", "Ga", "Ga", "Ga", "Ga", "Ga", "Ga", "Ga", "Ga", "Ga", "Ga", "Ga", "Ga", "O", "O", "O", "O", "O", "O", "O", "O", "O", "O", "O", "O", "O", "O", "O", "O", "O", "O", "O", "O", "O", "O", "O", "O", "O", "O", "O", "O", "O", "O", "O", "O", "O", "O", "O", "O", "Ga", "Ga", "Ga", "Ga", "Ga", "Ga", "Ga", "Ga", "Ga", "Ga", "Ga", "Ga", "Ga", "Ga", "Ga", "Ga", "Ga", "Ga", "Ga", "Ga", "Ga", "Ga", "Ga", "Ga"], "cell": [[14.910985, 0.0, 0.0], [0.0, 3.052, 0.0], [5.902886, 0.0, 27.908118]], "positions": [[3.189054, 0.0, 1.064888], [6.631489, 0.0, 5.671228], [10.139335, -0.0, 10.313781], [10.934231, 1.526, 0.963025], [14.367946, 1.526, 5.596567], [2.93446, 1.526, 10.275747], [13.201058, -0.0, 0.959676], [1.756114, 0.0, 5.618492], [5.256772, -0.0, 10.247537], [5.835564, 1.526, 1.150551], [9.355836, 1.526, 5.789849], [12.873913, 1.526, 10.462144], [8.434003, 0.0, 1.253009], [11.973888, 0.0, 5.857032], [15.458194, -0.0, 10.482005], [0.765947, 1.526, 1.245818], [4.290043, 1.526, 5.851064], [7.790707, 1.526, 10.510716], [10.28669, -0.0, 3.353701], [13.775625, 0.0, 7.999658], [17.068476, 0.0, 12.708123], [2.518967, 1.526, 3.467283], [6.007121, 1.526, 8.105587], [9.562339, 1.526, 12.738233], [5.047241, 0.0, 3.728824], [8.52202, 0.0, 8.358977], [12.101556, -0.0, 12.987883], [12.769859, 1.526, 3.6939], [16.247457, 1.526, 8.338069], [4.695205, 1.526, 12.98621], [15.063142, 0.0, 3.668531], [3.639561, 0.0, 8.293205], [7.028994, 0.0, 12.942648], [7.408179, 1.526, 3.611333], [10.906693, 1.526, 8.235266], [14.539766, 1.526, 12.943496], [10.987884, -0.0, 27.872163], [8.567895, 0.0, 4.626863], [12.076935, 0.0, 9.289563], [18.476888, 1.526, 27.888205], [1.104651, 1.526, 4.636412], [4.597274, 1.526, 9.304202], [13.419712, 0.0, 4.652501], [1.994912, 0.0, 9.278226], [5.365363, 0.0, 13.922356], [5.715841, 1.526, 4.650463], [9.197138, 1.526, 9.27324], [12.802923, 1.526, 13.890444], [14.831399, 0.0, 1.811609], [3.428454, 0.0, 6.418097], [6.914797, -0.0, 11.061276], [7.530168, 1.526, 1.758188], [11.065051, 1.526, 6.375284], [14.59103, 1.526, 11.070732], [3.399099, 0.0, 2.923147], [6.870747, 0.0, 7.533028], [10.429244, -0.0, 12.173741], [11.161743, 1.526, 2.816978], [14.64349, 1.526, 7.447265], [3.052303, 1.526, 12.156984], [13.758581, -0.0, 14.909], [17.257716, 0.0, 19.60281], [5.77649, 0.0, 24.264999], [6.297582, 1.526, 14.932897], [9.802223, 1.526, 19.60281], [13.266235, 1.526, 24.22424], [8.769371, 0.0, 14.95446], [12.23565, 0.0, 19.604091], [15.67083, 0.0, 24.277922], [16.251551, 1.526, 14.946745], [4.780158, 1.526, 19.604091], [8.200909, 1.526, 24.23677], [3.913673, -0.0, 15.121741], [7.319894, 0.0, 19.813532], [10.778672, 0.0, 24.489984], [11.362351, 1.526, 15.123175], [14.775387, 1.526, 19.813532], [18.210418, 1.526, 24.455448], [5.601645, 0.0, 17.367757], [9.053211, 0.0, 22.024927], [12.699499, -0.0, 26.62159], [13.057989, 1.526, 17.361932], [16.508704, 1.526, 22.024927], [19.892529, 1.526, 26.696853], [15.582103, -0.0, 17.565216], [19.04844, 0.0, 22.234368], [7.4934, 0.0, 26.915442], [8.130581, 1.526, 17.574503], [11.592947, 1.526, 22.234368], [15.173633, 1.526, 26.891982], [10.575753, -0.0, 17.558082], [14.026374, 0.0, 22.235649], [17.568461, -0.0, 26.88935], [18.032562, 1.526, 17.559853], [6.570882, 1.526, 22.235649], [9.868289, 1.526, 26.823931], [15.546313, 0.0, 13.956751], [4.100321, 0.0, 18.604322], [7.528142, -0.0, 23.243657], [8.061815, 1.526, 13.957116], [11.555814, 1.526, 18.604322], [15.00713, 1.526, 23.237725], [8.823353, -0.0, 18.556659], [12.272784, 0.0, 23.234137], [15.832088, 0.0, 27.898486], [16.271178, 1.526, 18.552969], [19.728277, 1.526, 23.234137], [8.146535, 1.526, 27.922209], [10.474919, -0.0, 15.675482], [13.906754, 0.0, 20.369572], [17.354036, 0.0, 25.031267], [17.944212, 1.526, 15.684066], [6.451261, 1.526, 20.369572], [9.866123, 1.526, 24.969517], [13.910832, -0.0, 16.777902], [17.377337, 0.0, 21.468888], [5.844944, 0.0, 26.131246], [6.46225, 1.526, 16.79687], [9.921844, 1.526, 21.468888], [13.54314, 1.526, 26.059342]]}}, "run_times": ["r²SCAN relaxation of a strained layer in the DFT code, 2 runs (20 atoms): 27 to 36 s each on 16 vCPUs (AMD EPYC, Intel Xeon).", "r²SCAN bands and permittivity of a strained layer in the DFT code, 2 runs (20 atoms): 61 to 72 s each on 16 vCPUs (AMD EPYC, Intel Xeon).", "r²SCAN, HSE06, dielectric-dependent hybrid and spin–orbit levels of a strained layer in the DFT code, 2 runs (20 atoms): 44 to 51 s each on 16 vCPUs (AMD EPYC, Intel Xeon).", "r²SCAN relaxation of the superlattice (120 atoms): 60 s on 16 vCPUs (AMD EPYC)."]}